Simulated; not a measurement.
{"formula": "Ag6SeSCl2", "space_group": "P1", "property": "electric field gradients and quadrupole couplings", "method": {"name": "r²SCAN", "program": "dft", "known_error": "In our tests on 74 crystals, 83 quadrupole couplings of various elements lay typically 10% from the measured ones, and within 25% four times in five, though small ones can be far off."}, "notes": ["The gradients are for atoms at rest. Vzz is the tensor's principal value of largest size. A coupling is the size of eQVzz/h, for the isotope's tabulated quadrupole moment Q (Stone, IAEA, INDC(NDS)-0833, 2021). A site's number counts its element's sites in the structure's order.", "The remaining notes are on the crystal's structure and ground state.", "r²SCAN puts Cu's and Ag's filled d levels too high, so such a compound's gap is typically 0.6 to 1.1 eV too narrow, and can close."], "caution": "Some of these results are doubtful; see the notes after them.", "structure": {"cell": {"a": 6.557, "b": 6.599, "c": 6.759, "alpha": 64.02, "beta": 60.9, "gamma": 60.89}, "sites": [["Ag", "1a", 0, 0, 0], ["Ag", "1a", -0.0041, 0.4703, 0.5655], ["Ag", "1a", 0.4055, 0.491, 0.0571], ["Ag", "1a", 0.5067, 0.6518, 0.5482], ["Ag", "1a", 0.5366, 0.9057, 0.876], ["Ag", "1a", 0.8885, 0.2427, 0.3445], ["Se", "1a", 0.212, 0.7883, 0.3096], ["S", "1a", 0.7095, 0.2337, 0.7813], ["Cl", "1a", 0.4797, 0.0869, 0.4593], ["Cl", "1a", 0.975, 0.5627, 0.9581]], "relaxed_in": "r²SCAN", "starting_structure": "a calculated one from the Alexandria database"}, "values": {"sites": {"Ag1": {"Vzz_1e21_V_per_m2": -13.8, "asymmetry": 0.13}, "Ag2": {"Vzz_1e21_V_per_m2": -11.3, "asymmetry": 0.05}, "Ag3": {"Vzz_1e21_V_per_m2": -12.3, "asymmetry": 0.11}, "Ag4": {"Vzz_1e21_V_per_m2": 9.88, "asymmetry": 0.68}, "Ag5": {"Vzz_1e21_V_per_m2": 6.35, "asymmetry": 0.99}, "Ag6": {"Vzz_1e21_V_per_m2": 9.28, "asymmetry": 0.36}, "Se": {"Vzz_1e21_V_per_m2": 10.3, "asymmetry": 0.63}, "S": {"Vzz_1e21_V_per_m2": 3.92, "asymmetry": 0.24, "isotope": "33S", "quadrupole_coupling_size_MHz": 6.58, "highest_NQR_line_MHz": 3.32}, "Cl1": {"Vzz_1e21_V_per_m2": 6.26, "asymmetry": 0.4, "Vzz_axis": "at 34° to its shortest bond (to Ag)", "isotope": "35Cl", "quadrupole_coupling_size_MHz": 12.4, "highest_NQR_line_MHz": 6.35}, "Cl2": {"Vzz_1e21_V_per_m2": 5.26, "asymmetry": 0.9, "Vzz_axis": "at 20° to its shortest bond (to Ag)", "isotope": "35Cl", "quadrupole_coupling_size_MHz": 10.4, "highest_NQR_line_MHz": 5.86}}}, "ground_state": {"method": "r²SCAN", "program": "dft", "energy_above_hull_meV_per_atom": 20, "magnetic_order": "none"}, "notes_on_the_results": {"notes": ["By Löwdin's projections, Cl1's p orbital along the axis of Vzz holds 1.82 electrons, and the two across it 1.90 each on average; Cl2's p orbital along the axis of Vzz holds 1.82 electrons, and the two across it 1.90 each on average. These counts move charge from anions to cations, so they compare only between sites with like neighbours, and to about 0.03 electron. In our tests an imbalance of under 0.2 electron followed the gradient poorly.", "Where the asymmetry is near 1, Vzz's sign and axis say little."]}, "run_times": {"this_property": ["r²SCAN single point with electric field gradients (10 atoms, 210 k-points): 23 s on 16 vCPUs (Intel Xeon).", "r²SCAN single point (10 atoms, 210 k-points): 29 s on 16 vCPUs (Intel Xeon).", "Together these used 14 vCPU-minutes."]}}